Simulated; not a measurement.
{"formula": "BaFe2O4", "space_group": "P6_322", "property": "piezoelectric response", "method": {"name": "r²SCAN+U (U = 2.5 eV on Fe), from the Berry phases and stresses of strained cells, the Born charges and the vibrations at Γ, at 0 K", "program": "dft", "known_error": "In our tests of r²SCAN on three crystals like wurtzite, d₃₃ was 2 to 20% from the measured one, and a soft crystal's coefficients, or those whose electrons' and atoms' parts largely cancel, can be much further off; none of those tests was on a magnet."}, "notes": ["The remaining notes are on the crystal's structure and ground state.", "In our tests on oxides, the gap in r²SCAN with a U missed measured ones by 0.5 eV on average, and was about as often too wide as too narrow.", "r²SCAN+U can choose the wrong magnetic order, or give one to a crystal that really has none."], "caution": "The crystal's structure or ground state is in some doubt; see the notes after the results.", "structure": {"cell": {"a": 5.399, "c": 9.04}, "sites": [["Ba", "2b", 0, 0, 0.25], ["Fe", "4f", "1/3", "2/3", 0.0469], ["O", "2c", "1/3", "2/3", 0.25], ["O", "6g", 0.328, 0, 0]], "relaxed_in": "r²SCAN+U (U = 2.5 eV on Fe)", "starting_structure": "a calculated one from the Materials Project"}, "values": {"largest_longitudinal_e_C_per_m2": null, "largest_longitudinal_d_pC_per_N": null, "largest_shear_d_pC_per_N": null, "size_of_hydrostatic_d_pC_per_N": null, "largest_longitudinal_g_mV_m_per_N": null, "largest_thickness_coupling_k2_percent": null, "largest_shear_thickness_coupling_k2_percent": null, "largest_clamped_film_e31f_C_per_m2": null, "largest_harvesting_figure_GPa": null, "e_C_per_m2": null, "d_pC_per_N": null}, "ground_state": {"method": "r²SCAN+U", "program": "dft", "energy_above_hull_meV_per_atom": 31, "magnetic_order": "antiferromagnetic"}, "notes_on_the_results": {"notes": ["No reliable coefficients were found. A vibration at Γ is imaginary, at 57i cm⁻¹, so in r²SCAN+U the crystal would distort, unless zero-point motion or heat holds it. The response to a strain is given only at a minimum. That vibration's kinetic energy is 90% O. Moving the atoms along the vibration at 57i cm⁻¹ would lower the space group to C2, or further, depending on how its components are combined.", "The remaining notes are on the crystal's structure and ground state.", "The crystal lies 31 meV per atom above another structure of this formula, one from the Materials Project in space group Cmc2_1."]}, "run_times": {"this_property": ["r²SCAN+U finite-difference Γ-point phonons with their ground state (14 atoms, 75 k-points, spin-polarised): 84 s on 16 vCPUs (AMD EPYC).", "r²SCAN+U single point with Berry-phase polarisation (14 atoms, 75 k-points, spin-polarised): 11 s on 4 vCPUs (AMD EPYC).", "r²SCAN+U single point with Berry-phase polarisation, 7 runs (14 atoms, 75 k-points, spin-polarised): 8 to 16 s each on 16 vCPUs (AMD EPYC), summing to 83 s.", "HSE06 single point (14 atoms, 18 k-points, spin-polarised): 18 s on 16 vCPUs (AMD EPYC).", "HSE06 DFPT permittivity and Born charges with their ground state (14 atoms, 18 k-points, further k-points of its own for the field's response, spin-polarised): 2.1 min on 16 vCPUs (AMD EPYC).", "Together these used 84 vCPU-minutes."]}}